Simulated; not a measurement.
{"formula": "C16H30NiO6", "space_group": "P-1", "property": "refractive index and optical absorption", "method": {"name": "r²SCAN+rVV10 by independent particles, moved to HSE06's gap, without excitons, local fields, phonons or spin–orbit coupling", "program": "dft", "known_error": "We have no test on magnets, and in our tests on 54 other crystals with direct gaps over 1.2 eV, it missed the refractive index measured below the gap by 3% on average."}, "notes": ["In a magnet one shift for all transitions is crude, and those within an ion's own shell, which colour many such crystals, are missing.", "The onsets share the error of HSE06's gap. In our tests on 44 magnetic insulators of 3d metals, HSE06 missed the measured gap, mostly an edge of absorption, by 0.7 eV on average, and was usually too wide.", "Coordinates of k are in the reciprocal axes of the conventional cell.", "The remaining notes are on the crystal's structure and ground state.", "Without a U, the gap in r²SCAN+rVV10 of a compound with moments on an open d shell can be several times too narrow.", "r²SCAN+rVV10 can choose the wrong magnetic order, or give one to a crystal that really has none."], "caution": "The crystal's structure or ground state is in some doubt; see the notes after the results.", "structure": {"cell": {"a": 5.14, "b": 9.094, "c": 9.364, "alpha": 94.22, "beta": 99.6, "gamma": 98.37}, "sites": [["Ni", "1a", 0, 0, 0], ["H", "2i", 0.0124, 0.461, 0.3721], ["H", "2i", 0.0415, 0.1073, 0.582], ["H", "2i", 0.0891, 0.3027, 0.6295], ["H", "2i", 0.0678, 0.4625, 0.8652], ["H", "2i", 0.1235, 0.8189, 0.2842], ["H", "2i", 0.3033, 0.4023, 0.4567], ["H", "2i", 0.3047, 0.5727, 1.0076], ["H", "2i", 0.317, 0.2694, 0.8796], ["H", "2i", 0.3202, 0.5311, 0.3257], ["H", "2i", 0.3425, 0.5812, 0.8243], ["H", "2i", 0.3156, 0.8718, 0.6391], ["H", "2i", 0.4147, -0.0031, 0.8572], ["H", "2i", 0.3516, 0.6862, 0.5837], ["H", "2i", 0.4819, 0.1902, 0.7494], ["H", "2i", 0.4536, 0.1629, 0.4755], ["C", "2i", 0.0409, 0.6992, 0.8886], ["C", "2i", 0.0616, 0.194, 0.6721], ["C", "2i", 0.1591, 0.3009, 0.2359], ["C", "2i", 0.2016, 0.4297, 0.353], ["C", "2i", 0.196, 0.5704, 0.8971], ["C", "2i", 0.2935, 0.1812, 0.7904], ["C", "2i", 0.3246, 0.1906, 0.2509], ["C", "2i", 0.4582, 0.7994, 0.6169], ["O", "2i", 0.105, 0.7983, 0.9961], ["O", "2i", 0.2466, 0.0392, 0.8455], ["O", "2i", 0.3078, 0.0764, 0.1596]], "relaxed_in": "r²SCAN+rVV10", "starting_structure": "a measured one from the Crystallography Open Database"}, "values": {"refractive_index_at_long_wavelengths": 1.64, "electronic_permittivity": 2.7, "refractive_index_at_589_nm": 1.67, "refractive_index_at_589_nm_by_polarisation": {"at 48° from a": 1.54, "at 45° from c": 1.7, "at 43° from a": 1.77}, "birefringence_at_long_wavelengths": 0.195, "birefringence_at_589_nm": 0.229, "abbe_number": 30, "onset_of_direct_absorption_at_1_per_μm_eV": 4.06, "onset_above_band_gap_eV": 0.1, "onset_of_direct_absorption_at_10_per_μm_eV": 4.57, "direct_absorption_at_589_nm_per_μm": 0, "efficiency_of_an_ideal_solar_cell_0.5_μm_thick_by_direct_absorption_percent": 0.0}, "ground_state": {"method": "r²SCAN+rVV10", "program": "dft", "energy_above_hull_meV_per_atom": 115, "magnetic_order": "ferromagnetic", "kind_of_order_is_decided_in_this_method": false}, "notes_on_the_results": {"notes": ["Every transition is moved up by 1.38 eV, which makes the least direct gap 4.06 eV, as in HSE06. The band gap in HSE06 is 3.96 eV, and without phonons nothing is absorbed between the two.", "The transition across r²SCAN+rVV10's least direct gap, at the zone-boundary point k = (0, 0, 0.5), is weak: its Kane energy 2|p|²/m is 0.03 eV, as a mean over polarisations. No transition at that point up to 3.0 eV higher has a mean Kane energy of 1 eV.", "Some polarisation reaches 1 per μm at 4.06 eV, and at 4.86 eV all of them do, a spread of 0.80 eV. The first polarisation lies at 40° from b and the last at 45° from c, 89° apart. In between, the strongest absorption falls back to 0.00 per μm, at 4.48 eV.", "Up to 11 eV, the mean ε₂, smoothed by 0.1 eV, has 5 peaks, of which the lowest in energy and the most prominent are 2.5 at 4.9 eV, 0.79 at 5.4 eV, 0.87 at 6.5 eV and 1.7 at 8.3 eV.", "The remaining notes are on the crystal's structure and ground state.", "Its volume ends 6% smaller than in the measured structure from which it began. The calculation leaves out thermal and zero-point expansion.", "The magnetic order is undecided, since the lowest states are too close to rank with confidence."]}, "run_times": {"this_property": ["HSE06 single point with band energies (53 atoms, 20 k-points, bands at 6 k-points, spin-polarised): 62 s on 16 vCPUs (AMD EPYC).", "r²SCAN+rVV10 single point with independent-particle optics (53 atoms, 96 k-points, 194 bands, k·p interpolation between the k-points, spin-polarised): 1.9 min on 16 vCPUs (Intel Xeon).", "r²SCAN+rVV10 single point with independent-particle optics (53 atoms, 96 k-points, 1 k-point for the optics, 76 empty bands, spin-polarised): 99 s on 16 vCPUs (Intel Xeon).", "Together these used 73 vCPU-minutes."]}}